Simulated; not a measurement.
{"material": "Fm-3m Ir(111) on Imma BaAg₂(011)", "family": "joints between two conductors", "design": {"substrate": "BaAg2", "film": "Ir", "fit": 1}, "method": "One abrupt interface between two stoichiometric slabs in vacuum, at 0 K, with the film strained to the substrate. Indices are on the axes of each space group's standard setting. Each crystal was relaxed beforehand in r²SCAN+rVV10 in VASP. The learned potential PET-MAD ranked its faces and endings, and with D3 chose the arrangement, and but for magnetic metals and some other magnets set the film's thinning and inner displacements and each slab's far face, which DFT holds as they are. r²SCAN+rVV10 in our DFT code (PAW, 480 eV, dipole correction) relaxed up to 6 Å on each side of the interface, and the same atoms of each slab alone, for up to three pairs of endings. The values are those of the pair with the highest work of separation less the cost of its two cuts, which is the potential's less what the bare slabs gain in DFT.", "check_against_measurements": {"summary": "The works were compared with published values for 30 pairs. The 6 pairs of solid elements, whose values rest on estimated surface energies, were 0.27 J/m² off (root mean square), but the 24 of a metal on a carbide, nitride or boride, mostly measured as liquid drops and then raised by 28% (the median by which the solid metals' calculated surface energies exceed their liquids' measured surface tensions), were 1.3 J/m² too high on average, and their differences hardly beat predicting none (1.15 against 1.26 J/m²). The work functions of 41 faces, nearly all of elements, were 0.31 eV off, and 0.11 eV too low on average. Works between other compounds, and the distance, are unchecked. About a fifth of the library was added after this comparison: most of its magnets, ordered alloys and semimetals, every crystal of over 24 atoms, and those with Pr, Nd or a noble gas.", "properties": {"work of separation": {"bar": "missed, with an error in a change of 1.18 J/m², against a bar of 0.45 and 1.44 for predicting no change", "least_change_taken_as_resolved": "1.45 J/m²"}, "contact potential": {"bar": "missed, with an error in a change of 0.41 eV, against a bar of 0.30 and 0.82 for predicting no change", "least_change_taken_as_resolved": "0.45 eV"}}}, "warnings": ["Nothing tests how far the two crystals would react in time, or whether this interface could be grown. Other faces, endings or oxygen contents can give very different values."], "caution": "Some of these results are doubtful; see the notes after them.", "substrate": {"formula": "BaAg2", "space_group": "Imma", "lattice_lengths_A": [4.95, 7.989, 8.359], "face": "(011)", "cells_in_the_ending": 1, "outer_planes_before_relaxing": "BaAg, Ag at 1.1 Å, Ag at 2.3 Å", "on_the_relaxed_bare_face": "each element's outermost atom lies at a depth of 0.0 Å for Ba and 0.4 Å for Ag", "bare_work_function_eV": 2.37}, "film": {"formula": "Ir", "space_group": "Fm-3m", "lattice_lengths_A": [3.833, 3.833, 3.833], "face": "(111)", "cells_in_the_ending": 1, "outer_planes_before_relaxing": "Ir, Ir at 2.2 Å", "note": "The lattice lengths are the unstrained crystal's, and the bare levels the strained film's.", "bare_work_function_eV": 5.64}, "fit": "14 cells of Ir(111) on 3 of BaAg₂(011), with [3-41] along [31-1], in 85.8 Å² and 120 atoms; the film is strained by +0.2% and −3.8% in the plane and +1.0% along its normal", "values": {"work_of_separation_J_per_m2": 2.37, "shortest_distance_across_A": 2.75, "contact_potential_eV": 3.27}, "standard_errors": {}, "definitions": {"work_of_separation_J_per_m2": "The energy to part the interface into two relaxed slabs, with the film still strained.", "shortest_distance_across_A": "The shortest distance between an atom of the substrate and one of the film.", "contact_potential_eV": "The film's work function less the substrate's, on the bare faces that join."}, "search": ["the learned potential PET-MAD, with D3's dispersion, relaxed 32 placings, and has a work of separation of 2.34 J/m² for this one", "BaAg₂ ends, before relaxing and in one cell of its face, in BaAg, Ag at 1.1 Å, Ag at 2.3 Å"], "other_endings": [], "bonding": "shortest distance across 2.75 Å (Ir–Ag, the film's atom first); contacts within 1.17 times their covalent radii and 0.7 Å of both atoms' shortest: Ir–Ag 21.0 per nm² at 2.75–3.10 Å, Ir–Ba 7.0 per nm² at 2.92–3.60 Å", "structure": {"cell_A": [[-7.424, -5.781, 0.0], [7.424, -5.781, 0.0], [0.0, 0.0, 35.84]], "symbols": "Ba Ag Ag Ag Ag Ba Ba Ag Ag Ag Ag Ba Ba Ag Ag Ag Ag Ba Ba Ag Ag Ag Ag Ba Ba Ag Ag Ag Ag Ba Ba Ag Ag Ag Ag Ba Ir Ir Ir Ir Ir Ir Ir Ir Ir Ir Ir Ir Ir Ir Ir Ir Ir Ir Ir Ir Ir Ir Ir Ir Ir Ir Ir Ir Ir Ir Ir Ir Ir Ir Ir Ir Ir Ir Ir Ir Ir Ir Ir Ir Ir Ir Ir Ir Ir Ir Ir Ir Ir Ir Ir Ir Ir Ir Ir Ir Ir Ir Ir Ir Ir Ir Ir Ir Ir Ir Ir Ir Ir Ir Ir Ir Ir Ir Ir Ir Ir Ir Ir Ir", "substrate_atoms": 36, "positions_from_the_learned_potential_A": [[-2.47, -3.6, 6.54], [4.95, -5.89, 6.97], [0.0, -1.22, 7.59], [0.0, -3.75, 8.9], [-2.47, -4.8, 9.88], [4.95, -7.14, 9.99], [0.01, -3.9, 12.5], [-0.02, -0.3, 12.46], [4.94, -7.31, 13.48], [-2.55, -3.68, 15.6], [-0.09, -5.08, 15.73], [0.03, -1.58, 15.58], [2.48, -3.6, 6.54], [-4.95, -5.89, 6.97], [-2.47, -7.0, 7.59], [-2.47, -9.53, 8.9], [2.48, -4.8, 9.88], [-4.95, -7.14, 9.99], [4.82, -3.95, 12.47], [-2.46, -6.31, 12.28], [-4.94, -7.2, 13.47], [2.49, -3.91, 15.55], [5.08, -5.03, 15.84], [-2.41, -7.38, 15.55], [0.0, -9.38, 6.54], [0.0, -5.89, 6.97], [2.48, -7.0, 7.59], [2.48, -9.53, 8.9], [0.0, -10.58, 9.88], [-0.0, -7.14, 9.99], [-4.85, -3.93, 12.44], [2.46, -6.31, 12.28], [-0.01, -7.32, 13.32], [0.04, -9.76, 14.86], [-4.97, -5.11, 15.73], [2.41, -7.27, 15.52], [3.49, -8.45, 29.3], [3.66, -6.92, 27.11], [2.22, -7.46, 24.9], [3.46, -8.42, 22.64], [3.63, -6.9, 20.42], [2.12, -7.49, 18.34], [5.09, -6.38, 29.3], [5.25, -4.85, 27.11], [3.81, -5.39, 24.9], [5.04, -6.35, 22.66], [5.21, -4.83, 20.47], [3.73, -5.4, 18.19], [-0.75, -10.1, 29.3], [-0.59, -8.57, 27.11], [-2.02, -9.11, 24.9], [-0.79, -10.07, 22.64], [-0.61, -8.56, 20.39], [-2.05, -9.12, 18.23], [0.84, -8.03, 29.3], [1.0, -6.51, 27.11], [-0.43, -7.05, 24.9], [0.8, -8.01, 22.65], [0.95, -6.48, 20.46], [-0.45, -7.05, 18.17], [-1.28, -3.08, 29.3], [-1.12, -1.55, 27.11], [-2.55, -2.09, 24.9], [-1.32, -3.05, 22.65], [-1.17, -1.52, 20.44], [-2.57, -2.06, 18.15], [0.31, -1.01, 29.3], [0.47, -11.05, 27.11], [6.46, -5.81, 24.9], [0.27, -0.99, 22.64], [0.44, -11.01, 20.41], [6.43, -5.75, 18.24], [-5.52, -4.73, 29.3], [2.06, -8.98, 27.11], [0.63, -9.52, 24.9], [-5.57, -4.7, 22.66], [2.02, -8.98, 20.46], [0.57, -9.5, 17.62], [-0.22, -5.55, 29.3], [-0.06, -4.03, 27.11], [-1.49, -4.57, 24.9], [-0.27, -5.53, 22.66], [-0.1, -4.02, 20.47], [-1.53, -4.57, 18.08], [1.37, -3.49, 29.3], [1.53, -1.96, 27.11], [0.1, -2.5, 24.9], [1.33, -3.47, 22.65], [1.51, -1.94, 20.43], [0.06, -2.51, 18.34], [-4.46, -7.21, 29.3], [-4.3, -5.68, 27.11], [-5.73, -6.22, 24.9], [-4.5, -7.18, 22.65], [-4.36, -5.63, 20.47], [-5.78, -6.19, 18.21], [-2.87, -5.14, 29.3], [-2.71, -3.62, 27.11], [-4.14, -4.16, 24.9], [-2.91, -5.11, 22.64], [-2.74, -3.59, 20.37], [-4.21, -4.12, 18.18], [2.43, -5.97, 29.3], [2.6, -4.44, 27.11], [1.16, -4.98, 24.9], [2.39, -5.94, 22.64], [2.56, -4.42, 20.4], [1.12, -4.95, 18.2], [4.02, -3.9, 29.3], [-3.24, -8.16, 27.11], [2.75, -2.92, 24.9], [3.98, -3.87, 22.65], [-3.27, -8.14, 20.42], [2.72, -2.87, 18.16], [-1.81, -7.62, 29.3], [-1.65, -6.09, 27.11], [-3.08, -6.63, 24.9], [-1.85, -7.59, 22.64], [-1.68, -6.07, 20.41], [-3.16, -6.58, 18.31]], "relaxed_positions_A": [[-2.47, -3.6, 6.54], [4.95, -5.89, 6.97], [0.0, -1.22, 7.59], [0.0, -3.75, 8.9], [-2.47, -4.8, 9.88], [4.95, -7.14, 9.99], [-0.1, -4.03, 12.63], [-0.07, -0.64, 12.2], [4.89, -7.6, 13.32], [-2.45, -3.37, 15.82], [-0.2, -5.22, 15.91], [-0.34, -0.66, 15.57], [2.48, -3.6, 6.54], [-4.95, -5.89, 6.97], [-2.47, -7.0, 7.59], [-2.47, -9.53, 8.9], [2.48, -4.8, 9.88], [-4.95, -7.14, 9.99], [4.93, -3.99, 12.58], [-2.58, -6.4, 12.23], [-5.17, -7.61, 13.37], [1.82, -3.29, 15.85], [4.53, -4.02, 15.94], [-3.07, -6.61, 15.54], [0.0, -9.38, 6.54], [0.0, -5.89, 6.97], [2.48, -7.0, 7.59], [2.48, -9.53, 8.9], [0.0, -10.58, 9.88], [-0.0, -7.14, 9.99], [-5.08, -4.01, 12.59], [2.43, -6.4, 12.23], [-0.12, -7.2, 13.54], [-0.32, -8.62, 15.89], [-5.29, -4.21, 15.97], [2.63, -6.72, 15.55], [3.78, -8.3, 29.44], [3.94, -6.78, 27.25], [2.5, -7.32, 25.03], [3.73, -8.28, 22.79], [3.9, -6.75, 20.57], [2.46, -7.3, 18.45], [5.37, -6.24, 29.44], [5.53, -4.71, 27.25], [4.09, -5.25, 25.03], [5.32, -6.22, 22.8], [5.48, -4.68, 20.6], [4.06, -5.25, 18.35], [-0.47, -9.96, 29.44], [-0.31, -8.43, 27.25], [-1.74, -8.97, 25.03], [-0.51, -9.93, 22.79], [-0.35, -8.4, 20.54], [-1.78, -8.94, 18.34], [1.12, -7.89, 29.44], [1.28, -6.37, 27.25], [-0.15, -6.9, 25.03], [1.08, -7.87, 22.79], [1.23, -6.33, 20.57], [-0.19, -6.88, 18.29], [-1.0, -2.94, 29.44], [-0.84, -1.41, 27.25], [-2.27, -1.95, 25.03], [-1.04, -2.91, 22.79], [-0.88, -1.4, 20.57], [-2.32, -1.91, 18.3], [0.59, -0.87, 29.44], [0.75, -10.91, 27.25], [6.74, -5.67, 25.03], [0.55, -0.85, 22.79], [0.72, -10.88, 20.57], [6.69, -5.63, 18.44], [-5.24, -4.59, 29.44], [2.35, -8.84, 27.25], [0.91, -9.38, 25.03], [-5.29, -4.56, 22.81], [2.3, -8.83, 20.59], [0.86, -9.36, 18.34], [0.06, -5.41, 29.44], [0.22, -3.89, 27.25], [-1.21, -4.43, 25.03], [0.02, -5.39, 22.8], [0.18, -3.86, 20.58], [-1.27, -4.39, 18.32], [1.65, -3.35, 29.44], [1.82, -1.82, 27.25], [0.38, -2.36, 25.03], [1.61, -3.32, 22.79], [1.77, -1.79, 20.54], [0.35, -2.34, 18.35], [-4.18, -7.07, 29.44], [-4.02, -5.54, 27.25], [-5.45, -6.08, 25.03], [-4.22, -7.04, 22.79], [-4.07, -5.51, 20.58], [-5.5, -6.05, 18.3], [-2.59, -5.0, 29.44], [-2.43, -3.48, 27.25], [-3.86, -4.01, 25.03], [-2.63, -4.98, 22.79], [-2.47, -3.45, 20.55], [-3.9, -3.99, 18.34], [2.71, -5.83, 29.44], [2.88, -4.3, 27.25], [1.44, -4.84, 25.03], [2.67, -5.8, 22.79], [2.83, -4.28, 20.54], [1.39, -4.82, 18.33], [4.31, -3.76, 29.44], [-2.96, -8.02, 27.25], [3.03, -2.78, 25.03], [4.26, -3.74, 22.8], [-3.0, -8.0, 20.57], [3.0, -2.74, 18.32], [-1.53, -7.48, 29.44], [-1.37, -5.95, 27.25], [-2.8, -6.49, 25.03], [-1.57, -7.46, 22.79], [-1.4, -5.92, 20.56], [-2.85, -6.46, 18.45]], "largest_force_eV_per_A": 0.041}, "notes_on_the_results": {"warnings": ["The joined cell has rearranged, moving an atom of Ag in BaAg₂ by 1.8 Å, and another search could end elsewhere."]}, "run_times": ["structure search with the learned potential PET-MAD and D3 (120 atoms): 238 s on 16 vCPUs (AMD EPYC).", "r²SCAN+rVV10 relaxation of a slab in our DFT code, 2 runs (84 to 120 atoms): 95 to 1,011 s each on 16 vCPUs (AMD EPYC).", "r²SCAN+rVV10 single point of a slab in our DFT code (120 atoms): 393 s on 60 vCPUs (Intel Xeon).", "r²SCAN+rVV10 relaxation of a slab in our DFT code (36 atoms): 65 s on 16 vCPUs (AMD EPYC).", "r²SCAN+rVV10 single point of a slab in our DFT code (36 atoms): 91 s on 16 vCPUs (AMD EPYC).", "r²SCAN+rVV10 single point of a slab in our DFT code (84 atoms): 157 s on 16 vCPUs (AMD EPYC)."]}